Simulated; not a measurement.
{"stack_from_the_bottom_up": "Ru(0001) | B20 RhSi(001)", "subject": "The electrical resistance and the adhesion of a clean, sharp join of two conductors, as at the floor of a via in a chip's wiring.", "series": ["Sharp joins with Ru(0001) (what changes is the other conductor, and with it the match of the lattices)", "Sharp joins with B20 RhSi(001) (what changes is the other conductor, and with it the match of the lattices)"], "method": {"structure": "Plane-wave PAW r²SCAN in our DFT code, at 0 K, with a smooth cutoff centred on 450 eV and no spin–orbit coupling. The slab has 150 atoms and 88 Å², with vacuum beyond it and a dipole correction. Its crystals share one plane lattice, at which each bulk was relaxed along the normal. Each lead's outer planes keep that bulk's spacing, and the upper ones move as one block. The rest was relaxed with 10 k-points in the plane and 0.2 eV of Gaussian smearing, without spin.", "search": "The learned potentials PET-MAD-XS and PET-MAD proposed forms, in 450 relaxations and short anneals. Those varied each crystal's translation and twin, and the number of each lead's atoms at its face (by whole formula units), which come from or go to its bulk. 2 of 2 independent searches ended within 0.01 J/m² of PET-MAD's lowest. r²SCAN relaxed 7 forms, and the lowest that kept both leads' crystals whole is given. The faces, their terminations and orientation, and the repeat were chosen, and not searched. The interfaces were kept sharp, so mixing and reaction weren't tried.", "resistance": "Landauer transmission at zero bias between two semi-infinite perfect crystals, from plane-wave PAW DFT in our DFT code, in r²SCAN, PBEsol and LAK (the meta-GGA of Lebeda, Aschebrock and Kümmel), all on one structure. The junction's potential comes from a slab of 308 atoms, with about 15 Å or more of each crystal, k-points that span 57 Å or more, Fermi–Dirac occupations at 300 K and no search for lower electronic states. Each crystal's potential comes from a bulk run of its own. The plane waves fade out smoothly around 450 eV in r²SCAN, 360 eV in PBEsol and 570 eV in LAK. The conductance per area, G, is averaged over the electrons' energies at 300 K, with the atoms at rest, and is summed over 62 inequivalent k-points in r²SCAN, on a fixed mesh of 20×6. With G₁ and G₂ the perfect crystals' ballistic conductances, the specific resistance is 1/G − (1/G₁ + 1/G₂)/2, a formula that takes the arriving electrons' directions to be randomised. 1 fΩ m² is 10⁻¹⁵ Ω m².", "adhesion": "The work of adhesion parts two materials. A bare lead is left with a perfect, pure face, for which any atoms come from or go to its bulk. Each half keeps the stack's plane lattice, and was shaken and relaxed by r²SCAN, with no search for reconstructions. The energies are single points with 20 k-points and 0.15 eV of smearing, extrapolated to none, each with a search for lower electronic states, which tries other magnetic orders in r²SCAN only. PBEsol and RPBE use r²SCAN's structures, scaled evenly to their own mean volume of the two leads."}, "checks_and_errors": {"resistance": "This method missed its lab check. On sharp joins of 27 pairs of elemental metals, the main method differed from the resistances measured in cold, mostly sputtered multilayers by a factor of 1.8 on average, with 16 too high, and several off by over threefold. A magnet counted by a quarter of the sum of its two spins' resistances. Without the 4 pairs that mix most in those samples the mean factor was 1.6. Where two pairs' measurements differ by over 75%, it ordered them rightly 83% of the time. Through a layer of h-BN it was many orders of magnitude under the one measurement, whose transferred sheet may not have been in clean contact. We found no usable measurement for a conducting liner, a residue or a compound's join. As a second code, SIESTA with TBtrans repeated 88 of our smaller junctions in PBEsol, on the same structures and by the same formula. Of those, 53 had a liner or residue, and 81 were drawn at random. It gave no result on 2 more. It hadn't finished 2 more. Our DFT code's whole resistance differed from SIESTA's by a median 1.9%, and by at most 17%.", "adhesion": "Works of adhesion missed our lab check, on 12 similar pairs, nearly all with Cu. Clean cells at 0 K differed from the measurements, most of which were made hot, by 99% of their size on average (10 too high).", "our_tests_of_these_stacks": "In 12 stacks, longer leads with refined k-points moved the resistance by under 4%, but by 9% through graphene. In eight, denser k-points moved the work by under 1%. Relaxing 4 Å more of each lead moved the work by up to 3%, and the resistance by up to 4% in six joins and by 5, 9 and 21% through three crystalline films. In 12 joins drawn at random, a search of twice the effort from another seed found a form over 0.01 J/m² lower once, by 0.02 J/m². Another orientation can change both values far more. ", "limits": "A real join is often rough, mixed or contaminated. A small repeat has no widely spaced misfit dislocations, and fixes the crystals' orientation and strain."}, "layers_in_r²SCAN": {"lower Ru": {"crystal": "hcp", "surface_cells": 14, "principal_strains_in_the_plane_percent": [0.0, -0.5], "strain_along_the_normal_percent": 0.1}, "upper RhSi": {"crystal": "B20", "surface_cells": 4, "principal_strains_in_the_plane_percent": [0.5, 0.0], "strain_along_the_normal_percent": -0.3, "least_angle_between_its_closest_rows_and_those_of_the_crystal_below_deg": 9}, "atoms_added_to_the_lower_and_the_upper_lead's_perfect_face": [0, 0]}, "resistance": {"by_method": {"r²SCAN": {"specific_resistance_fOhm_m2": 23.5, "conductance_per_fOhm_m2": 0.0345, "perfect_crystal's_ballistic_conductance_per_fOhm_m2": {"lower Ru": 1.69, "upper RhSi": 0.0962}, "percent_of_channels_reflected": {"lower Ru": 98.0, "upper RhSi": 64.1}, "percent_that_must_reflect_for_want_of_a_channel_at_the_same_wavevector_of_this_cell": {"lower Ru": 94.0, "upper RhSi": 0.0}, "change_in_the_resistance_on_every_other_k_point_percent": -2.7}, "PBEsol": {"specific_resistance_fOhm_m2": 22.3, "conductance_per_fOhm_m2": 0.03614, "perfect_crystal's_ballistic_conductance_per_fOhm_m2": {"lower Ru": 1.69, "upper RhSi": 0.0984}, "percent_of_channels_reflected": {"lower Ru": 97.9, "upper RhSi": 63.3}, "percent_that_must_reflect_for_want_of_a_channel_at_the_same_wavevector_of_this_cell": {"lower Ru": 94.0, "upper RhSi": 0.0}, "change_in_the_resistance_on_every_other_k_point_percent": -1.0}, "LAK": {"specific_resistance_fOhm_m2": 24.3, "conductance_per_fOhm_m2": 0.03344, "perfect_crystal's_ballistic_conductance_per_fOhm_m2": {"lower Ru": 1.7, "upper RhSi": 0.0949}, "percent_of_channels_reflected": {"lower Ru": 98.0, "upper RhSi": 64.8}, "percent_that_must_reflect_for_want_of_a_channel_at_the_same_wavevector_of_this_cell": {"lower Ru": 94.0, "upper RhSi": 0.0}, "change_in_the_resistance_on_every_other_k_point_percent": -1.9}}, "range_across_methods_as_percent_of_their_mean": 8.8, "what_it_adds_to_a_via_of_10_by_10_nm_in_r²SCAN_ohm": 235, "specific_resistance_if_the_join_scattered_every_electron_at_random_from_r²SCAN's_leads_fOhm_m2": 5.49}, "adhesion": {"lower Ru | upper RhSi": {"work_of_adhesion_J_m2": {"r²SCAN": 3.52, "PBEsol": 3.74, "RPBE": 2.88}, "work_functions_of_the_parted_faces_in_r²SCAN_eV": {"lower half": 4.97, "upper half": 4.55}}}, "with_copper_for_comparison": {"Cu(111) | Ru(0001)": {"specific_resistance_fOhm_m2": {"r²SCAN": 1.05, "PBEsol": 1.06, "LAK": 1.04}, "work_of_adhesion_J_m2": {"r²SCAN": 3.33, "PBEsol": 3.56, "RPBE": 2.57}}, "Cu(111) | B20 RhSi(001)": {"specific_resistance_fOhm_m2": {"r²SCAN": 15.0, "PBEsol": 14.5, "LAK": 15.2}, "work_of_adhesion_J_m2": {"r²SCAN": 2.25, "PBEsol": 2.47, "RPBE": 1.6}}}, "bonds_and_charges_in_r²SCAN": {"lower Ru | upper RhSi": {"about": "The upper RhSi's first layer here also takes in atoms from beneath its outermost ones, and the spacing counts from the mean height of them all.", "their_ranges_of_heights_A": [0.14, 1.02], "pairs_of_the_two_materials": {"Ru-Si": {"shortest_A": 2.29, "within_3.07_A": {"per_nm2": 28.3, "mean_A": 2.59}}, "Ru-Rh": {"shortest_A": 2.71, "within_3.44_A": {"per_nm2": 24.9, "mean_A": 3.0}}}, "atoms_at_the_interface": {"lower Ru": {"Ru": {"atoms": 14, "mean_bader_charge_e": -0.15}}, "upper RhSi": {"Rh": {"atoms": 8, "mean_bader_charge_e": -0.76}, "Si": {"atoms": 8, "mean_bader_charge_e": 0.86}}}}, "the leads' deeper relaxed planes": {"lower Ru": {"Ru": {"atoms": 28, "mean_bader_charge_e": 0.01}}, "upper RhSi": {"Rh": {"atoms": 16, "mean_bader_charge_e": -0.76}, "Si": {"atoms": 16, "mean_bader_charge_e": 0.83}}}, "net_bader_charge_e_per_nm2": {"lower Ru": -2.1, "upper RhSi": 2.1}}, "notes": ["In r²SCAN, PBEsol and LAK: a crystal's potential in the slab strays from its bulk's by over 0.15 eV somewhere, so the slab may be too short.", "In r²SCAN, PBEsol and LAK: a crystal has few channels. "], "structure": {"about": "The relaxed slab. Its first 28 atoms and its next 32 are perfect crystal, which the lower and the upper lead continue.", "cell_A": [[4.6834, 0.0, 0.0], [0.0, 18.8305, 0.0], [0.0, 0.0, 35.0]], "atoms_A": [["Ru", 0.001, 0.0, 8.634], ["Ru", 2.343, 1.345, 8.634], ["Ru", 0.001, 2.69, 8.634], ["Ru", 2.343, 4.035, 8.634], ["Ru", 0.001, 5.38, 8.634], ["Ru", 2.343, 6.725, 8.634], ["Ru", 0.001, 8.07, 8.634], ["Ru", 2.343, 9.415, 8.634], ["Ru", 0.001, 10.76, 8.634], ["Ru", 2.343, 12.105, 8.634], ["Ru", 0.001, 13.45, 8.634], ["Ru", 2.343, 14.795, 8.634], ["Ru", 0.001, 16.14, 8.634], ["Ru", 2.343, 17.485, 8.634], ["Ru", 3.902, 17.485, 6.5], ["Ru", 1.56, 0.0, 6.5], ["Ru", 3.902, 1.345, 6.5], ["Ru", 1.56, 2.69, 6.5], ["Ru", 3.902, 4.035, 6.5], ["Ru", 1.56, 5.38, 6.5], ["Ru", 3.902, 6.725, 6.5], ["Ru", 1.56, 8.07, 6.5], ["Ru", 3.902, 9.415, 6.5], ["Ru", 1.56, 10.76, 6.5], ["Ru", 3.902, 12.105, 6.5], ["Ru", 1.56, 13.45, 6.5], ["Ru", 3.902, 14.795, 6.5], ["Ru", 1.56, 16.14, 6.5], ["Rh", 3.125, 0.875, 24.059], ["Rh", 3.125, 5.583, 24.059], ["Rh", 3.125, 10.291, 24.059], ["Rh", 3.125, 14.998, 24.059], ["Si", 0.806, -0.016, 24.085], ["Si", 0.806, 4.692, 24.085], ["Si", 0.806, 9.4, 24.085], ["Si", 0.806, 14.107, 24.085], ["Si", 3.148, 3.201, 24.945], ["Si", 3.148, 7.908, 24.945], ["Si", 3.148, 12.616, 24.945], ["Si", 3.148, 17.324, 24.945], ["Rh", 0.783, 2.31, 24.971], ["Rh", 0.783, 7.017, 24.971], ["Rh", 0.783, 11.725, 24.971], ["Rh", 0.783, 16.433, 24.971], ["Rh", 1.693, 18.786, 26.394], ["Rh", 1.693, 4.664, 26.394], ["Rh", 1.693, 9.371, 26.394], ["Rh", 1.693, 14.079, 26.394], ["Si", 4.012, 0.847, 26.42], ["Si", 4.012, 5.555, 26.42], ["Si", 4.012, 10.262, 26.42], ["Si", 4.012, 14.97, 26.42], ["Si", 1.67, 2.338, 27.28], ["Si", 1.67, 7.046, 27.28], ["Si", 1.67, 11.753, 27.28], ["Si", 1.67, 16.461, 27.28], ["Rh", 4.035, 3.229, 27.306], ["Rh", 4.035, 7.937, 27.306], ["Rh", 4.035, 12.644, 27.306], ["Rh", 4.035, 17.352, 27.306], ["Ru", 3.876, 17.49, 14.932], ["Ru", 1.557, 18.794, 15.036], ["Ru", 3.974, 1.34, 14.977], ["Ru", 1.572, 2.663, 15.064], ["Ru", 3.868, 4.107, 15.033], ["Ru", 1.555, 5.345, 14.943], ["Ru", 3.894, 6.693, 14.975], ["Ru", 1.567, 8.072, 15.075], ["Ru", 3.916, 9.441, 14.999], ["Ru", 1.56, 10.82, 14.991], ["Ru", 3.878, 12.039, 15.01], ["Ru", 1.594, 13.484, 15.064], ["Ru", 3.996, 14.791, 14.979], ["Ru", 1.556, 16.195, 15.068], ["Ru", 0.013, 0.0, 12.898], ["Ru", 2.33, 1.338, 12.926], ["Ru", 0.007, 2.718, 12.913], ["Ru", 2.337, 4.007, 12.916], ["Ru", 4.678, 5.379, 12.852], ["Ru", 2.317, 6.738, 12.922], ["Ru", 0.009, 8.075, 12.912], ["Ru", 2.324, 9.421, 12.939], ["Ru", 0.008, 10.758, 12.866], ["Ru", 2.341, 12.137, 12.918], ["Ru", 0.018, 13.428, 12.914], ["Ru", 2.337, 14.809, 12.925], ["Ru", 0.012, 16.144, 12.903], ["Ru", 2.325, 17.486, 12.86], ["Ru", 3.893, 17.487, 10.752], ["Ru", 1.563, 0.006, 10.763], ["Ru", 3.9, 1.356, 10.775], ["Ru", 1.558, 2.684, 10.758], ["Ru", 3.89, 4.035, 10.761], ["Ru", 1.564, 5.381, 10.754], ["Ru", 3.89, 6.738, 10.774], ["Ru", 1.56, 8.077, 10.752], ["Ru", 3.89, 9.409, 10.776], ["Ru", 1.567, 10.763, 10.761], ["Ru", 3.893, 12.108, 10.765], ["Ru", 1.561, 13.461, 10.761], ["Ru", 3.901, 14.789, 10.772], ["Ru", 1.564, 16.136, 10.764], ["Rh", 0.6, 0.924, 17.512], ["Rh", 0.294, 5.506, 17.333], ["Rh", 0.28, 10.485, 17.45], ["Rh", 0.651, 15.046, 17.52], ["Si", 2.84, 1.121, 16.978], ["Si", 2.654, 5.925, 16.995], ["Si", 2.638, 10.067, 16.993], ["Si", 2.909, 15.192, 16.962], ["Si", 4.646, 3.111, 16.996], ["Si", 4.351, 8.011, 16.929], ["Si", 0.074, 12.864, 16.995], ["Si", 0.136, 17.399, 17.02], ["Rh", 2.274, 3.491, 17.741], ["Rh", 1.889, 8.009, 17.949], ["Rh", 2.398, 12.46, 17.718], ["Rh", 2.394, 17.482, 17.715], ["Rh", 3.087, 0.847, 19.367], ["Rh", 3.082, 5.573, 19.412], ["Rh", 2.999, 10.205, 19.447], ["Rh", 3.062, 14.93, 19.328], ["Si", 0.726, 18.705, 19.564], ["Si", 0.736, 4.645, 19.498], ["Si", 0.59, 9.318, 19.568], ["Si", 0.703, 13.984, 19.571], ["Si", 3.131, 3.224, 20.094], ["Si", 3.079, 7.884, 20.215], ["Si", 3.075, 12.588, 20.08], ["Si", 3.123, 17.317, 20.088], ["Rh", 0.725, 2.317, 20.308], ["Rh", 0.688, 7.003, 20.407], ["Rh", 0.669, 11.702, 20.31], ["Rh", 0.717, 16.4, 20.315], ["Rh", 1.718, 18.787, 21.728], ["Rh", 1.701, 4.648, 21.74], ["Rh", 1.65, 9.393, 21.762], ["Rh", 1.719, 14.075, 21.723], ["Si", 4.015, 0.867, 21.743], ["Si", 3.988, 5.544, 21.762], ["Si", 3.964, 10.277, 21.77], ["Si", 4.003, 14.978, 21.75], ["Si", 1.658, 2.338, 22.589], ["Si", 1.647, 7.049, 22.623], ["Si", 1.652, 11.756, 22.593], ["Si", 1.668, 16.462, 22.593], ["Rh", 4.019, 3.231, 22.629], ["Rh", 3.985, 7.961, 22.652], ["Rh", 4.02, 12.664, 22.63], ["Rh", 4.026, 17.365, 22.618]]}, "run_times": ["r²SCAN relaxation of a bulk crystal, in our DFT code (2 atoms): 7 s on 8 vCPUs (AMD EPYC).", "r²SCAN relaxation of a bulk crystal, in our DFT code (8 atoms): 11 s on 16 vCPUs (Intel Xeon).", "r²SCAN relaxation of the bulk crystals on their common plane lattice, in our DFT code (8 atoms): 68 s on 16 vCPUs (Intel Xeon).", "search for the stack's forms with the learned potentials PET-MAD-XS and PET-MAD, 2 runs (150 atoms): 790 to 1,359 s each on 16 vCPUs (Intel Xeon).", "r²SCAN relaxation of the stack, in our DFT code, 7 runs (148 to 150 atoms): 30 to 82 s each on one H100.", "r²SCAN single point of a strained bulk crystal, in our DFT code, 2 runs (2 to 8 atoms): 51 to 100 s each on 16 vCPUs (Intel Xeon).", "r²SCAN single point, in our DFT code (150 atoms): 73 s on one H100.", "r²SCAN relaxation of one of the parted halves, in our DFT code, 2 runs (70 to 80 atoms): 102 to 319 s each on 16 vCPUs (AMD EPYC, Intel Xeon).", "r²SCAN single point, in our DFT code, 2 runs (70 to 80 atoms): 526 to 1,501 s each on 16 vCPUs (AMD EPYC, Intel Xeon).", "PBEsol relaxation of a bulk crystal, in our DFT code (2 atoms): 10 s on 8 vCPUs (AMD EPYC).", "PBEsol relaxation of a bulk crystal, in our DFT code (8 atoms): 9 s on 16 vCPUs (AMD EPYC).", "PBEsol single point, in our DFT code, 2 runs (70 to 80 atoms): 445 to 694 s each on 16 vCPUs (Intel Xeon).", "RPBE relaxation of a bulk crystal, in our DFT code (2 atoms): 7 s on 8 vCPUs (AMD EPYC).", "RPBE relaxation of a bulk crystal, in our DFT code (8 atoms): 29 s on 16 vCPUs (Intel Xeon).", "RPBE single point, in our DFT code, 2 runs (70 to 80 atoms): 464 to 465 s each on 16 vCPUs (Intel Xeon).", "PBEsol single point, in our DFT code (150 atoms): 38 s on one H100.", "RPBE single point, in our DFT code (150 atoms): 34 s on one H100.", "r²SCAN transmission in our DFT code (308 atoms): 242 s on one H100.", "PBEsol transmission in our DFT code (308 atoms): 194 s on one H100.", "LAK transmission in our DFT code (308 atoms): 311 s on one H100."]}